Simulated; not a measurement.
{"formula": "Sc9HfIn2", "space_group": "P4/mmm", "property": "electric field gradients and quadrupole couplings", "method": {"name": "r²SCAN", "program": "dft", "known_error": "In our tests on 74 crystals, none a known magnet or with a U, 83 quadrupole couplings lay typically 10% from the measured ones, but small ones can be far off, and in four salts with nearly degenerate d orbitals Fe's Mössbauer splittings were mostly 1.6 to 3 times too large."}, "notes": ["The gradients are for atoms at rest. Vzz is the tensor's principal value of largest size. A coupling is the size of eQVzz/h, for the isotope's tabulated quadrupole moment Q (Stone, IAEA, INDC(NDS)-0833, 2021). A site's number counts its element's sites in the structure's order.", "Spin–orbit coupling is left out, which can move the gradients at and beside Hf and In. In our tests it moved some heavy elements' by next to nothing, and Bi's in Bi₂Se₃ by over half.", "The gradients are those of the magnetic state, whose order, uneven filling of the orbitals or slight distortion can give a site a gradient or an asymmetry that the structure's symmetry forbids. Where it makes a site's atoms differ, the largest is given. An NQR line leaves out the hyperfine field of that order, which would split it.", "The remaining notes are on the crystal's structure and ground state.", "r²SCAN can give a metal moments that are too large, or that the real one lacks, and can choose the wrong order."], "caution": "Some of these results are doubtful; see the notes after them.", "structure": {"cell": {"a": 4.545, "c": 13.637}, "sites": [["Sc", "1a", 0, 0, 0], ["Sc", "2e", 0, 0.5, 0.5], ["Sc", "2g", 0, 0, 0.3381], ["Sc", "4i", 0, 0.5, 0.1666], ["Hf", "1c", 0.5, 0.5, 0], ["In", "2h", 0.5, 0.5, 0.3347]], "relaxed_in": "r²SCAN", "starting_structure": "a calculated one from the Alexandria database"}, "values": {"sites": {"Sc1": {"Vzz_1e21_V_per_m2": 2.22, "asymmetry": 0.0, "isotope": "45Sc", "quadrupole_coupling_size_MHz": 11.8, "highest_NQR_line_MHz": 2.53}, "Sc2": {"Vzz_1e21_V_per_m2": -1.8, "asymmetry": 0.29, "isotope": "45Sc", "quadrupole_coupling_size_MHz": 9.6, "highest_NQR_line_MHz": 2.04}, "Sc3": {"Vzz_1e21_V_per_m2": -1.08, "asymmetry": 0.0, "isotope": "45Sc", "quadrupole_coupling_size_MHz": 5.77, "highest_NQR_line_MHz": 1.24}, "Sc4": {"Vzz_1e21_V_per_m2": 0.34, "asymmetry": 0.16, "isotope": "45Sc", "quadrupole_coupling_size_MHz": 1.79, "highest_NQR_line_MHz": 0.383}, "Hf": {"Vzz_1e21_V_per_m2": -3.87, "asymmetry": 0.0, "isotope": "177Hf", "quadrupole_coupling_size_MHz": 315, "highest_NQR_line_MHz": 67.6}, "In": {"Vzz_1e21_V_per_m2": 3.46, "asymmetry": 0.0, "Vzz_axis": "along c", "isotope": "115In", "quadrupole_coupling_size_MHz": 64.6, "highest_NQR_line_MHz": 10.8}}}, "ground_state": {"method": "r²SCAN", "program": "dft", "energy_above_hull_meV_per_atom": 52, "magnetic_order": "ferromagnetic"}, "notes_on_the_results": {"notes": ["By Löwdin's projections, In's p orbital along the axis of Vzz holds 0.98 electrons, and the two across it 1.03 each on average. These counts move charge from anions to cations, so they compare only between sites with like neighbours, and to about 0.03 electron. In our tests an imbalance of under 0.2 electron followed the gradient poorly.", "At Sc1, Sc2, Sc3, Sc4 and Hf, a coarser mesh of k-points may change the gradient by up to a quarter, or by 0.04 × 10²¹ V/m² where it is small."]}, "run_times": {"this_property": ["r²SCAN single point with electric field gradients, 2 runs (12 atoms, spin-polarised): 38 s (324 k-points) and 52 s (726 k-points) on 16 vCPUs (AMD EPYC).", "r²SCAN single point (12 atoms, 324 k-points, spin-polarised): 41 s on 16 vCPUs (AMD EPYC).", "Together these used 35 vCPU-minutes."]}}